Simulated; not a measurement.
{"formula": "Rb3AuO", "space_group": "Pm-3m", "property": "relaxed structure and formation energy", "method": {"name": "r²SCAN+rVV10", "program": "our DFT code", "known_error": "On compounds with a large volume per atom in our tests, it missed measured formation enthalpies by 0.06 eV per atom and volumes by 1.7% on average. Its competing phases and elements may have used one too. Put on one zero, their energies agreed within 0.13 meV per atom in nine of ten, but about one magnetic run in fifty ended in another state."}, "notes": ["A learned potential took the relaxation's first steps, and DFT finished it. No distortion of lower symmetry was looked for, except any that an order of spins or orbitals brings, so the crystal may be unstable against one.", "The values with spin–orbit coupling rest on a further run, with no atom moved. All the others leave it out. In our tests on six compounds, our DFT code and VASP differed by 0.01 eV per atom on average in the coupling's effect on the formation energy.", "The hull is built from a list of measured and predicted phases of these elements, in the same method. Most of those were relaxed by a learned potential and then loosely by DFT, which in a few left the potential's cell as it was.", "In our tests the cohesive energies of 22 transition metals missed by 0.4 eV per atom on average, and a compound carries its elements' errors in proportion.", "The formation energy is relative to bcc Rb, fcc Au and O₂ molecules.", "A real form can lie above another if it is made at high pressure or temperature. DFT can also misrank two forms, as r²SCAN puts rutile above anatase, and hcp Co above bcc.", "Its two gaps alone don't show whether spin–orbit coupling has inverted the bands."], "caution": "Some of these results are doubtful; see the notes after them.", "values": {"formation_energy_eV_per_atom": -0.743, "energy_above_hull_meV_per_atom": 35, "cohesive_energy_eV_per_atom": 2.57, "band_gap_eV": 0.19, "gap_is_direct": false, "least_direct_gap_eV": 0.28, "density_g_per_cm3": 4.81, "volume_Å3_per_atom": 32.38, "magnetic_order": "none", "formation_energy_with_spin_orbit_eV_per_atom": -0.716, "band_gap_with_spin_orbit_eV": 0.14, "least_direct_gap_with_spin_orbit_eV": 0.22, "dimensions_of_bonding": 3, "is_polar": false, "nearest_neighbours_Å": {"Rb–O": 2.73, "Rb–Au": 3.85}, "neighbours": {"Rb": "2 O at 2.73 Å (180° apart), 8 Rb at 3.85 Å and 4 Au at 3.85 Å", "Au": "12 Rb at 3.85 Å [cuboctahedron]", "O": "6 Rb at 2.73 Å [ORb₆ octahedron]"}, "lowest_mixture_of_other_formulas": [{"formula": "Rb2O", "space_group": "Fm-3m", "share_of_atoms": 0.6, "formation_energy_eV_per_atom": -1.123, "structure_is_from": "the Materials Project"}, {"formula": "RbAu", "space_group": "Cmcm", "share_of_atoms": 0.4, "formation_energy_eV_per_atom": -0.26, "structure_is_from": "Alexandria"}], "energy_above_that_mixture_meV_per_atom": 35}, "measured": ["Measured at an unlisted temperature: a = 5.501 Å (Feldmann and Jansen, Zeitschrift für anorganische und allgemeine Chemie, 1995; COD 1510260). The relaxed volume is 2.8% smaller.", "Measured: volume 33.29 Å³/atom (diffraction)."], "structure": {"cell": {"a": 5.45}, "sites": [["Rb", "3c", 0, 0.5, 0.5], ["Au", "1a", 0, 0, 0], ["O", "1b", 0.5, 0.5, 0.5]], "relaxed_in": "r²SCAN+rVV10", "before_relaxation": {"source": "a measured one from the Crystallography Open Database", "space_group": "Pm-3m", "cell": {"a": 5.501}, "sites": [["Rb", "3c", 0, 0.5, 0.5], ["Au", "1a", 0, 0, 0], ["O", "1b", 0.5, 0.5, 0.5]]}}, "notes_on_the_results": {"notes": ["With a gap as narrow as this crystal's, r²SCAN+rVV10 can put the wrong valley lowest, as it does in Ge.", "Another structure of this formula, one built by analogy with a form of Rb₃OCl, in space group Pnma, lies 27 meV per atom below the crystal. That structure has a formation energy of −0.770 eV per atom and 30.8 Å³ per atom, and is listed with 20 atoms in its primitive cell. On its own mesh of k-points, that structure's gap is 1.0 eV in r²SCAN+rVV10.", "The RbAu in the mixture lies 20 meV per atom below a measured form, which is in space group Pm-3m (COD 1517938).", "The relaxed crystal is itself among the listed phases, one from the Materials Project, and the Materials Project or the COD lists a sample in its space group.", "No moments survive from a start with parallel spins.", "The band gap is indirect, from Γ to X. The least direct gap lies at X.", "In r²SCAN+rVV10, a gap as narrow as this crystal's is often half the real one, or less."]}, "run_times": {"relaxation_and_ground_state": ["Our DFT code, r²SCAN+rVV10 single point, 3 runs (5 atoms): from 6 s (5×5×5 k-mesh) to 7 s (256 k-points) on 4 vCPUs (AMD EPYC), summing to 20 s.", "Our DFT code, r²SCAN+rVV10 relaxation (5 atoms, 108 k-points, 4 steps): 8 s on 4 vCPUs (AMD EPYC).", "Our DFT code, r²SCAN+rVV10 single point with band energies, 3 runs (5 atoms, 128 k-points): from 6 s (bands at 12 k-points) to 8 s (bands at 48 k-points) on 4 vCPUs (AMD EPYC), summing to 20 s.", "Our DFT code, r²SCAN+rVV10+SOC single point with band energies (5 atoms, 5×5×5 k-mesh, bands at 10 k-points): 14 s on 4 vCPUs (AMD EPYC).", "Our DFT code, r²SCAN+rVV10+SOC single point with band energies (5 atoms, 5×5×5 k-mesh, with a search for the band edges over many further k-points): 6 s on 16 vCPUs (AMD EPYC).", "Together these used 5.7 vCPU-minutes."]}}